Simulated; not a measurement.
{"formula": "NaSb", "space_group": "P2_1/c", "property": "relaxed structure and ground state", "method": {"name": "rVV10", "program": "VASP 6.6.1", "in_general": "The crystal is relaxed with density functional theory in VASP, a plane-wave PAW code, using rVV10, a nonlocal van der Waals functional, with spin. DFT starts from a learned potential's guess (PET-MAD or PET-OMat) where that lies near the starting structure, and from the starting structure too where the guess goes far. A few collinear magnetic orders are tried wherever a moment survives, and the relaxation keeps the starting symmetry unless such an order lowers it. All this is at 0 K, for perfectly ordered crystals, without zero-point energy, spin–orbit coupling or a Hubbard U. VASP gives the energies, forces and stresses, and our own optimiser moves the atoms and the cell, with the stress corrected for the finite cutoff."}, "structure": {"cell": {"a": 6.802, "b": 6.379, "c": 12.522, "beta": 117.06}, "sites": [["Na", "4e", 0.2308, 0.0935, 0.3268], ["Na", "4e", 0.2313, 0.6649, 0.543], ["Sb", "4e", 0.287, 0.1639, 0.6013], ["Sb", "4e", 0.3037, 0.5899, 0.2995]], "relaxed_in": "rVV10", "starting_structure": "a measured one from the Crystallography Open Database", "before_relaxation": {"space_group": "P2_1/c", "cell": {"a": 6.8, "b": 6.34, "c": 12.48, "beta": 117.6}, "sites": [["Na", "4e", 0.2108, 0.1108, 0.3251], ["Na", "4e", 0.2179, 0.6725, 0.5409], ["Sb", "4e", 0.2932, 0.1599, 0.6051], ["Sb", "4e", 0.3076, 0.6006, 0.2954]]}}, "values": {"volume_Å3_per_atom": 30.24, "density_g_per_cm3": 3.97, "formation_energy_eV_per_atom": -0.34, "band_gap_eV": 0.31, "least_direct_gap_eV": 0.5, "magnetic_order": "none"}, "measured": ["Measured at an unlisted temperature: a = 6.800 Å, b = 6.340 Å, c = 12.480 Å and β = 117.60° (Wyckoff, Crystal Structures, volume 1, 1963; COD 9008950). The relaxed volume is 1.5% larger. In the measured cell, the relaxed fractional coordinates put every atom within 0.17 Å of its measured place."], "notes_on_the_results": {"notes": ["Relaxed NaSb: space group P2_1/c, 16 atoms in the primitive cell, 30.24 Å³ per atom, 3.97 g/cm³", "Neighbours: Na1 has 6 Sb at 3.24 to 3.40 Å and 3 Na (1 at 3.60, 1 at 3.85 and 1 at 3.92 Å). Na2 has 6 Sb at 3.25 to 3.40 Å and 4 Na at 3.52 to 3.92 Å. Sb1 has 2 Sb at 2.92 and 2.94 Å (106° apart) and 6 Na at 3.25 to 3.40 Å. Sb2 has 2 Sb at 2.92 and 2.94 Å (109° apart) and 6 Na at 3.24 to 3.40 Å.", "DFT ends in this structure both from the starting structure and from a learned potential's guess.", "Formation energy: −0.340 eV per atom, from bcc Na (space group Im-3m) and rhombohedral Sb (space group R-3m).", "Magnetism: no moments survive from a start with parallel spins.", "Band gap (rVV10): 0.31 eV, indirect, from a point near k = (0.5, 0.4, 0) to a point near k = (0.3, 0, −0.09). The least direct gap is 0.50 eV, at a point near k = (0.5, 0.4, 0). Here k is in the reciprocal axes of the conventional cell."]}, "run_times": {"this_calculation": ["VASP, rVV10 single point, 3 runs (16 atoms): from 73 s (12 k-points, spin-polarised, light settings) to 2.5 min (48 k-points) on 32 vCPUs, summing to 5.1 min.", "The learned potential PET-OMat, finite-difference Hessian to precondition DFT's relaxation, 2 runs (16 atoms): 11 to 12 s each on 4 vCPUs (AMD EPYC).", "VASP, rVV10 relaxation, 2 runs (16 atoms): 6.2 min (24 k-points, 5 steps) and 6.4 min (12 k-points, 7 steps) on 32 vCPUs (AMD EPYC).", "VASP, rVV10 single point with band energies (16 atoms, 48 k-points, bands at 166 k-points): 10 min on 32 vCPUs (AMD EPYC).", "Together these used 15 vCPU-hours."]}}